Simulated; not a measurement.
{"fragment": "NbCp2", "formula": "NbC10H10", "abbreviations": {"Cp": "cyclopentadienyl, C5H5"}, "face": "NbSi₂(10-12)", "about": "Part of a network of reactions for the thermal atomic layer deposition of NbSi2 on itself. The slab was cut from the crystal at rev-vdW-DF2's lattice (a = 4.810, c = 6.607 Å), and is 7.6 Å thick, with its lowest 52% of atoms held and Si outermost. In rev-vdW-DF2 it had the lowest surface energy, by only 1 to 3%, of 24 endings of 6 low-index faces that aren't polar, each in its smallest cell, at chemical potentials midway between those of the film's equilibria with its two neighbouring solids. In rev-vdW-DF2's tests of this slab with Cl, CO and an adatom, a finer k-mesh than the energies' moved an energy of adsorption by up to 0.006 eV (0.5%), a wider cell (where the site was the same) by 0.01 eV (1.0%), and more held layers by 0.03 eV (2.5%), where the percentages are of those energies' mean size.", "method": "Plane-wave PAW DFT. rev-vdW-DF2 made the structures and vibrations, from starts that learned potentials proposed, and r²SCAN+rVV10, optB88-vdW and RPBE are single points on those structures. optB88-vdW is close kin to rev-vdW-DF2, so their agreement shows little, and RPBE has no dispersion, so it binds large fragments too weakly. A star marks what is adsorbed. Each fragment is alone in its cell on a clean face, where a film that grows is crowded and rough. Energies are electronic, with no zero-point energy unless they say so. The slab is Nb36Si80, with its lowest 60 atoms held, in a cell of 2.05 nm² by 25 Å, with a dipole correction. Its k-mesh is 2×2 shifted for structures and 2×2 shifted for energies, which are extrapolated from a Gaussian smearing of 0.2 eV. Each energy had a search for lower electronic states. rev-vdW-DF2's also tested for a magnet, and the other methods have spin only where it found one. Free molecules and solids were relaxed in rev-vdW-DF2 too, in cells and meshes of their own, and each method has one cutoff for them and the slab. Atoms count as bonded within 1.22 times the sum of their covalent radii plus 0.1 Å, and hollows of different stacking aren't told apart. Wavenumbers are with the slab held still, so by the reduced mass the stretch of a bond to one of its atoms is too low, by up to about half where that atom is much the lighter.", "search": "The learned potential PET-MAD relaxed 112 starts, which were made by docking it at random sites. It then tried 96 changes to the lowest. Another learned potential relaxed 144 more starts. DFT relaxed 5 of the proposed structures. Its state came from none of those searches' starts, but from a second search or a saddle's descent.", "known_errors": ["Against 9 binding energies of H, O and small molecules on Ru, Rh and Ir, derived from measurements, the mean absolute error was 0.33 eV (29% of the mean size) in rev-vdW-DF2, 0.49 (43%) in r²SCAN+rVV10, 0.33 (29%) in optB88-vdW and 0.29 (25%) in RPBE. In rev-vdW-DF2, all of them were too strong. RPBE's error is mostly that of NH₃ and two alkanes, which it binds too weakly or not at all. In rev-vdW-DF2, 7 differences between them of over 0.2 eV (0.61 on average) were 25% off, and 100% had the right sign. So rev-vdW-DF2 missed our pass mark (0.2 eV and 25%, with differences under 50% off and 85% right in sign). Trends between faces are barely tested. No measured case had a halogen, a precursor or a large ligand, or was on Mo or a compound.", "In all 26 whole reactions that were checked against tabulated enthalpies (of metal halides, carbonyls and RuO₄), all four methods put the way from the gaseous precursor to the film too far uphill, by a mean 1.6 to 1.9 eV a molecule (47% to 57% of the mean size). Their spread doesn't show this error, and how it's shared among the steps is unknown.", "A random 75 early fragments were searched again, about three times as hard and from another seed. In rev-vdW-DF2 that found a state over 0.1 eV lower (3% of a mean formation energy) in 6 of them, by at most 0.8 eV. The larger ones among them had had about 50 to 65 starts on PET-MAD, where later ones have 112."], "first_starts_that_became_something_else_on_PET-MAD": {"Nb(cyclo[CCHCHCHCH])(Cp)* + H*": 2, "NbH(cyclo[CCHCHCHCH])(Cp)*": 2}, "formation_energy_eV": {"reaction": "Nb(solid) + 10 CH4(g) → NbCp2* + 15 H2(g)", "rev-vdW-DF2": 9.5, "r²SCAN+rVV10": 10.56, "optB88-vdW": 9.54, "RPBE": 12.38, "range": "2.88 eV, 27% of their mean size (1.06 eV without RPBE)", "signs": "agree"}, "in_rev-vdW-DF2": {"bonded": "Nb to 2 Nb and 4 Si; C to 1 Si; C to 1 Nb and 1 Si; C to 1 Nb", "bonds_to_the_slab_Å": {"Nb1–Si(s)": [2.57, 2.61, 2.7, 2.97], "Nb1–Nb(s)": [2.93, 3.62], "C4–Si(s)": [1.97], "C6–Si(s)": [2.3], "C6–Nb(s)": [2.55], "C8–Nb(s)": [2.46]}, "own_bonds_Å": {"C2–C4": 1.46, "C4–C6": 1.5, "Nb1–C8": 2.5, "C6–C8": 1.47, "Nb1–H9": 2.21, "C2–C10": 1.36, "C8–C10": 1.48, "Nb1–C12": 2.48, "Nb1–C14": 2.45, "C12–C14": 1.42, "Nb1–C16": 2.43, "C14–C16": 1.42, "Nb1–C18": 2.43, "C16–C18": 1.43, "Nb1–C20": 2.47, "C12–C20": 1.42, "C18–C20": 1.42}, "bader_charge_e": -0.22, "bader_charges_e": {"Nb1": 1.14, "C2": -0.03, "C4": -0.51, "C6": -0.27, "C8": -0.32, "C10": -0.05, "C12": -0.14, "C14": -0.14, "C16": -0.14, "C18": -0.15, "C20": -0.14}, "work_function_eV": {"clean": 4.98, "with_it": 4.2}, "d_band_centre_of_the_bonded_atoms_when_clean_eV": 0.64, "largest_move_of_a_slab_atom_Å": 0.58, "poses_and_their_eV_above_it_on_the_structures_mesh": [["Nb to 2 Nb and 4 Si; C to 1 Si; C to 1 Nb and 1 Si; C to 1 Nb", 0.0], ["Nb to 1 Nb and 2 Si; C to 1 Nb; H to 1 Nb", 0.16], ["Nb to 1 Nb and 1 Si; C to 1 Nb; H to 1 Nb", 0.35], ["Nb to 2 Nb and 5 Si; C to 1 Nb; C to 1 Si (×2)", 0.37], ["Nb to 2 Nb and 4 Si; C to 1 Nb (×2); H to 1 Nb; C to 1 Si (×2)", 0.47]], "structure_Å": "Nb1 0.00 0.00 1.15; C2 2.04 3.91 2.52; H3 2.97 4.33 2.91; C4 1.02 4.70 1.83; H5 0.71 5.69 2.19; C6 -0.02 3.71 1.40; H7 -1.08 3.99 1.38; C8 0.43 2.37 1.80; H9 -0.40 1.83 2.32; C10 1.72 2.59 2.49; H11 2.36 1.79 2.85; C12 0.16 -2.14 2.38; H13 0.40 -3.08 1.89; C14 1.10 -1.24 2.95; H15 2.18 -1.37 2.96; C16 0.37 -0.18 3.54; H17 0.80 0.67 4.07; C18 -1.02 -0.40 3.31; H19 -1.84 0.22 3.67; C20 -1.15 -1.63 2.61; H21 -2.08 -2.11 2.34; Si(s) -0.36 -0.32 -1.50; Nb(s) 0.43 2.27 -0.66; Nb(s) -2.79 -1.33 -0.73; Si(s) 1.46 -1.90 -0.61; Si(s) 2.27 0.43 -0.06; Si(s) -2.06 1.07 0.05; Si(s) 1.40 4.74 -0.10"}, "notes_on_the_results": {"doubts": ["It has a ring that lies on the slab, and holds its Nb by only one carbon, so it's well on the way to splitting."]}, "run_times": ["a search for a fragment's poses with the learned potential PET-MAD (137 atoms): 1,176 s on 16 vCPUs (AMD EPYC).", "relaxations with a learned potential, and not DFT (137 atoms): 36 s on one shared H100.", "rev-vdW-DF2 relaxation of a slab, 6 runs (116 to 137 atoms): 73 to 1,286 s each on 16 vCPUs (AMD EPYC, Intel Xeon).", "rev-vdW-DF2 single point on a slab, with a search for lower electronic states, 3 runs (116 to 137 atoms): 48 to 859 s each on 16 vCPUs (AMD EPYC, Intel Xeon).", "r²SCAN+rVV10 single point on a slab, with a search for lower electronic states, 2 runs (116 to 137 atoms): 156 to 158 s each on 16 vCPUs (AMD EPYC).", "optB88-vdW single point on a slab, with a search for lower electronic states, 2 runs (116 to 137 atoms): 52 to 54 s each on 16 vCPUs (AMD EPYC).", "RPBE single point on a slab, with a search for lower electronic states, 2 runs (116 to 137 atoms): 42 to 49 s each on 16 vCPUs (AMD EPYC).", "rev-vdW-DF2 force constants of an adsorbate by finite differences in the DFT code, 4 runs (137 atoms): 875 to 1,742 s each on 16 vCPUs (AMD EPYC, Intel Xeon)."]}